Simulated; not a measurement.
{"formula": "V", "space_group": "Im-3m", "property": "plasma frequency and Fermi velocity", "method": {"name": "r²SCAN", "program": "The DFT code and BoltzTraP2 26.3.1", "known_error": "In our tests on 28 metals, its plasma frequencies missed the measured ones by 13% in the median and were mostly too high, most of all in the magnets Fe and FeSn, at 1.7 and 2.6 times the measured."}, "notes": ["BoltzTraP2 interpolated the bands from 455 irreducible k-points. The sums over the Fermi surface are at 300 K, without spin–orbit coupling. The plasma frequency is Drude's, unscreened. All electrons are taken to have one mean free path λ, which isn't calculated. Correlations that make electrons heavier are left out."], "values": {"plasma_frequency_eV": 8.26, "rms_fermi_velocity_1e5_m_per_s": 4.57, "resistivity_times_mean_free_path_1e-16_ohm_m2": 3.52}, "measured": ["Measured: plasma energy 4.92 eV (from infrared Drude fit, optical).", "Measured: plasma energy 5.16 eV (Drude fit by eye to infrared optical constants).", "Measured: plasma energy 5.2 eV."], "structure": {"cell": {"a": 2.982}, "sites": [["V", "2a", 0, 0, 0]], "relaxed_in": "r²SCAN", "starting_structure": "a calculated one from the Open Quantum Materials Database"}, "ground_state": {"method": "r²SCAN", "program": "dft", "energy_above_hull_meV_per_atom": 0, "magnetic_order": "none"}, "notes_on_the_results": {"notes": ["On their own k-mesh, these sums have 1.66 states per eV and atom at the Fermi level.", "The remaining notes are on the crystal's structure and ground state.", "The crystal's relaxation began in space group R-3m with 1 atom in the primitive cell, and ended within 0.03 Å of the higher symmetry of space group Im-3m."]}, "run_times": {"this_property": ["r²SCAN single point with band energies, 3 runs (1 atom, 15×15×15 k-mesh): from 4 s (bands at 195 k-points) to 5 s (bands at 320 k-points) on 4 vCPUs (AMD EPYC), summing to 13 s.", "BoltzTraP2, band interpolation and Boltzmann transport, 2 runs (1 atom, 3 bands): 8 s (195 irreducible k-points) and 9 s (455 irreducible k-points) on 4 vCPUs (AMD EPYC).", "Together these used 2.0 vCPU-minutes."]}}